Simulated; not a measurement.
{"step": "Rh(CH2CHCH2)* → Rh(CH2CHCH)* + H*", "face": "MnP-type RhSi(011)", "about": "Part of a network of reactions for the thermal atomic layer deposition of RhSi on itself. The slab was cut from the crystal at rev-vdW-DF2's lattice (a = 5.570, b = 3.107, c = 6.393 Å), and is 7.0 Å thick, with its lowest 50% of atoms held and Si outermost. In rev-vdW-DF2 it had the lowest surface energy of 38 endings of 9 low-index faces that aren't polar, each in its smallest cell, at chemical potentials midway between those of the film's equilibria with its two neighbouring solids. In rev-vdW-DF2's tests of this slab with Cl, CO and an adatom, a finer k-mesh than the energies' moved an energy of adsorption by up to 0.02 eV (1.2%), and more held layers by 0.05 eV (3.8%), where the percentages are of those energies' mean size. The film is taken to be this form of the crystal, though it may grow in another, or be amorphous.", "method": "Plane-wave PAW DFT in our DFT code. rev-vdW-DF2 made the structures and vibrations, from starts that learned potentials proposed, and r²SCAN+rVV10, optB88-vdW and RPBE are single points on those structures. optB88-vdW is close kin to rev-vdW-DF2, so their agreement shows little, and RPBE has no dispersion, so it binds large fragments too weakly. A star marks what is adsorbed. Each fragment is alone in its cell on a clean face, where a film that grows is crowded and rough. Energies are electronic, with no zero-point energy unless they say so. The slab is Rh48Si48, with its lowest 48 atoms held, in a cell of 1.58 nm² by 25 Å, with a dipole correction. Its k-mesh is 2×2 shifted for structures and 2×2 shifted for energies, which are extrapolated from a Gaussian smearing of 0.2 eV. Each energy had a search for lower electronic states. rev-vdW-DF2's also tested for a magnet, and the other methods have spin only where it found one. Wavenumbers are with the slab held still, so by the reduced mass the stretch of a bond to one of its atoms is too low, by up to about half where that atom is much the lighter. Reactants and products are each at their lowest found, and apart, from runs that aren't among those timed here. Atoms count as bonded within 1.22 times the sum of their covalent radii plus 0.1 Å, and hollows of different stacking aren't told apart.", "search": "The learned potential PET-MAD began 18 scans and 40 guesses with the bonds half made, and refined the lowest, which it also tried at 24 other places. Another learned potential climbed from 32 copies of the lowest tops. DFT tried 4 of the lowest paths, and a lower one may exist. Moves between sites and conformers are taken to be faster than the step. One calculator jumped between all these structures, which is the likely cause of any warning on its trajectory's energy.", "known_errors": ["Against 15 barriers of small molecules on Ru, Rh, Ir and NiAl, derived from measurements (three are those of functionals that match molecular beams, one of them RPBE), the mean absolute error was 0.41 eV (46% of the mean size) in rev-vdW-DF2, 0.50 (55%) in r²SCAN+rVV10, 0.35 (39%) in optB88-vdW and 0.16 (18%) in RPBE. On average rev-vdW-DF2 put the 7 from the gas 0.56 eV (77%) too low, the 5 splittings on the surface 0.29 eV (31%) too low and the 3 recombinations 0.28 eV (22%) too high. In rev-vdW-DF2, 29 differences between them of over 0.2 eV (0.87 on average) were 58% off, and 86% had the right sign. So rev-vdW-DF2 missed our pass mark (0.2 eV and 25%, with differences under 50% off and 85% right in sign). RPBE met it. Trends between faces are barely tested. No measured case had a halogen, a precursor or a large ligand, or was on Mo or a silicide.", "In all 26 whole reactions that were checked against tabulated enthalpies (of metal halides, carbonyls and RuO₄), all four methods put the way from the gaseous precursor to the film too far uphill, by a mean 1.6 to 1.9 eV a molecule (47% to 57% of the mean size). Their spread doesn't show this error, and how it's shared among the steps is unknown.", "A random 162 steps were searched again on PET-MAD alone, about three times as hard and from another seed. In rev-vdW-DF2 its top was over 0.1 eV lower (about 14% of a typical barrier) in 24, and that much higher in 11. Only 10 of the lower ones were converged saddles that lead to the products, and those were at most 0.5 eV lower.", "As a test of the program alone, VASP made r²SCAN+rVV10 single points on the same structures for 1099 steps of smaller fragments without spin. Its barriers differed from our DFT code's by a mean 0.004 eV (0.6% of their mean size), and by at most 0.03."], "outcome": "The top is a saddle that was converged on DFT's forces, with a negative curvature along its mode. DFT relaxations from its two sides gave the structures before and after it. Those could stop at 0.05 eV/Å, so either may be a shelf and no true minimum.", "top_above_the_reactants_eV": {"rev-vdW-DF2": 1.2, "r²SCAN+rVV10": 1.26, "optB88-vdW": 1.22, "RPBE": 1.39, "range": "0.19 eV, 15% of their mean size (0.06 eV without RPBE)"}, "reaction_energy_eV": {"rev-vdW-DF2": 0.61, "r²SCAN+rVV10": 0.6, "optB88-vdW": 0.6, "RPBE": 0.83, "range": "0.23 eV, 35% of their mean size (0.01 eV without RPBE)", "signs": "agree"}, "rates": {"about": "By transition-state theory, at kT/h over the highest in free energy of the top and the two sides, with no tunnelling, diffusion or count of equivalent paths. Where two fragments meet, a constant is per site, and is to be multiplied by both coverages. The adsorbate's atoms vibrate harmonically on a rigid slab, with imaginary modes and those under 50 cm⁻¹ raised to that, which understates the entropy of what is loosely bound.", "°C": [200, 300, 400], "forward": {"rev-vdW-DF2_zero_point_change_to_the_top_eV": -0.15, "rev-vdW-DF2_prefactor_over_the_top_at_300_°C_per_s": "2.1e+12", "log10_rate_constant_per_s": {"rev-vdW-DF2": [1.1, 3.1, 4.5], "r²SCAN+rVV10": [0.5, 2.6, 4.1], "optB88-vdW": [0.8, 2.9, 4.3], "RPBE": [-0.9, 1.4, 3.1], "range": [2.0, 1.7, 1.4], "range_without_RPBE": [0.6, 0.5, 0.4]}}, "backward": {"rev-vdW-DF2_zero_point_change_to_the_top_eV": -0.05, "rev-vdW-DF2_prefactor_over_the_top_at_300_°C_per_s": "1.7e+13", "log10_rate_constant_per_s": {"rev-vdW-DF2": [7.5, 8.5, 9.3], "r²SCAN+rVV10": [6.7, 7.9, 8.8], "optB88-vdW": [7.1, 8.2, 9.0], "RPBE": [7.7, 8.8, 9.5], "range": [1.0, 0.9, 0.7], "range_without_RPBE": [0.8, 0.6, 0.5]}}}, "in_rev-vdW-DF2": {"apart": {"Rh(CH2CHCH2)*": "Rh to 4 Rh and 2 Si", "Rh(CH2CHCH)*": "Rh to 4 Rh and 2 Si; C to 1 Rh and 1 Si", "H*": "H to 1 Si"}, "along_the_path": {"before": {"eV_against_the_top_on_the_structures_mesh": -0.85, "parting_C7–H9_Å": 1.1, "bonded": "Rh to 4 Rh and 2 Si; C to 1 Si"}, "top": {"eV_against_the_top_on_the_structures_mesh": 0.0, "parting_C7–H9_Å": 1.62, "bonded": "Rh to 4 Rh and 2 Si; C to 1 Si"}, "after": {"eV_against_the_top_on_the_structures_mesh": -0.29, "parting_C7–H9_Å": 2.69, "bonded": "Rh to 4 Rh and 2 Si; C to 1 Si; C to 1 Rh; H to 1 Si"}}, "at_the_top": {"bonds_to_the_slab_Å": {"Rh1–Si(s)": [2.28, 2.44], "Rh1–Rh(s)": [2.73, 2.76, 2.89, 2.98], "C2–Si(s)": [1.96]}, "own_bonds_Å": {"C2–H3": 1.1, "C2–H4": 1.1, "C2–C5": 1.48, "C5–H6": 1.1, "Rh1–C7": 2.04, "C5–C7": 1.38, "C7–H8": 1.09, "Rh1–H9": 1.62}, "bader_charge_e": -1.0, "bader_charges_e": {"Rh1": -0.31, "C2": -0.58, "H3": 0.04, "H4": 0.03, "C5": -0.03, "H6": 0.03, "C7": -0.2, "H8": 0.04, "H9": -0.01}, "work_function_eV": {"clean": 4.84, "with_it": 4.67}, "d_band_centre_of_the_bonded_atoms_when_clean_eV": -2.06, "largest_move_of_a_slab_atom_Å": 0.3, "wavenumbers_cm-1": "751i 103 128 139 153 179 208 308 418 425 483 640 731 786 919 967 1031 1089 1211 1282 1389 1436 1890 2960 2984 3028 3036", "structure_Å": "Rh1 0.00 0.00 0.95; C2 -2.60 1.88 2.23; H3 -2.74 0.81 2.47; H4 -3.33 2.48 2.79; C5 -1.21 2.35 2.42; H6 -1.11 3.37 2.81; C7 -0.04 1.75 1.99; H8 0.88 2.32 2.18; H9 0.62 0.33 2.41; Si(s) 0.00 0.06 -1.49; Rh(s) -2.30 -0.25 -0.78; Rh(s) 2.08 1.19 -0.81; Rh(s) -0.60 2.25 -0.53; Rh(s) -0.25 -2.24 -0.58; Si(s) 1.86 -1.11 0.24; Si(s) -2.89 1.96 0.30"}}, "run_times": ["a search for a fragment's poses with the learned potential PET-MAD (105 atoms): 598 s on 16 vCPUs (AMD EPYC).", "a search for a step's saddles with the learned potential PET-MAD (105 atoms): 1,719 s on 16 vCPUs (Intel Xeon).", "rev-vdW-DF2 search for a saddle and its ends in our DFT code, with the learned potential PET-MAD choosing the steps, 2 runs (105 atoms): 1,205 to 2,025 s each on 16 vCPUs (AMD EPYC, Intel Xeon).", "rev-vdW-DF2 relaxation of a slab in our DFT code (96 atoms): 34 s on 16 vCPUs (AMD EPYC).", "rev-vdW-DF2 single point on a slab in our DFT code, with a search for lower electronic states, 3 runs (96 to 105 atoms): 30 to 902 s each on 16 vCPUs (AMD EPYC, Intel Xeon).", "r²SCAN+rVV10 single point on a slab in our DFT code, with a search for lower electronic states, 2 runs (96 to 105 atoms): 138 to 202 s each on 16 vCPUs (AMD EPYC).", "optB88-vdW single point on a slab in our DFT code, with a search for lower electronic states, 2 runs (96 to 105 atoms): 26 to 53 s each on 16 vCPUs (AMD EPYC).", "RPBE single point on a slab in our DFT code, with a search for lower electronic states, 2 runs (96 to 105 atoms): 19 to 28 s each on 16 vCPUs (AMD EPYC).", "searches for saddles and their ends with a learned potential, and not DFT (105 atoms): 32 s on one shared H100.", "rev-vdW-DF2 force constants of an adsorbate by finite differences in our DFT code, 2 runs (105 atoms): 446 to 2,126 s each on 16 vCPUs (AMD EPYC, Intel Xeon)."]}